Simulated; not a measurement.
{"step": "CH2CH(CH)O* → CH2CH(C)O* + H*", "face": "Mo(321)", "about": "Part of a network of reactions for the thermal atomic layer deposition of Mo on itself. The slab was cut from the crystal at rev-vdW-DF2's lattice (a = 3.149 Å), and is 8.2 Å thick, with its lowest 45% of atoms held. It has narrow (110) terraces, between close-packed steps. In rev-vdW-DF2's tests of this slab with Cl, CO and an adatom, a finer k-mesh than the energies' moved an energy of adsorption by up to 0.02 eV (0.9%), a wider cell (where the site was the same) by 0.010 eV (0.5%), and more held layers by 0.007 eV (0.4%), where the percentages are of those energies' mean size.", "method": "Plane-wave PAW DFT in our DFT code. rev-vdW-DF2 made the structures and vibrations, from starts that learned potentials proposed, and r²SCAN+rVV10, optB88-vdW and RPBE are single points on those structures. optB88-vdW is close kin to rev-vdW-DF2, so their agreement shows little, and RPBE has no dispersion, so it binds large fragments too weakly. A star marks what is adsorbed. Each fragment is alone in its cell on a clean face, where a film that grows is crowded and rough. Energies are electronic, with no zero-point energy unless they say so. The slab is Mo66, with its lowest 30 atoms held, in a cell of 1.11 nm² by 25 Å, with a dipole correction. Its k-mesh is 2×2 shifted for structures and 3×3 for energies, which are extrapolated from a Gaussian smearing of 0.2 eV. Each energy had a search for lower electronic states. rev-vdW-DF2's also tested for a magnet, and the other methods have spin only where it found one. Wavenumbers are with the slab held still, so by the reduced mass the stretch of a bond to one of its atoms is too low, by up to about half where that atom is much the lighter. Reactants and products are each at their lowest found, and apart, from runs that aren't among those timed here. Atoms count as bonded within 1.22 times the sum of their covalent radii plus 0.1 Å, and hollows of different stacking aren't told apart.", "search": "The learned potential PET-MAD began 18 scans and 40 guesses with the bonds half made, and refined the lowest, which it also tried at 24 other places. Another learned potential climbed from 32 copies of the lowest tops. DFT tried 2 of the lowest paths, and a lower one may exist. Moves between sites and conformers are taken to be faster than the step. One calculator jumped between all these structures, which is the likely cause of any warning on its trajectory's energy.", "known_errors": ["Against 15 barriers of small molecules on Ru, Rh, Ir and NiAl, derived from measurements (three are those of functionals that match molecular beams, one of them RPBE), the mean absolute error was 0.41 eV (46% of the mean size) in rev-vdW-DF2, 0.50 (55%) in r²SCAN+rVV10, 0.35 (39%) in optB88-vdW and 0.16 (18%) in RPBE. On average rev-vdW-DF2 put the 7 from the gas 0.56 eV (77%) too low, the 5 splittings on the surface 0.29 eV (31%) too low and the 3 recombinations 0.28 eV (22%) too high. In rev-vdW-DF2, 29 differences between them of over 0.2 eV (0.87 on average) were 58% off, and 86% had the right sign. So rev-vdW-DF2 missed our pass mark (0.2 eV and 25%, with differences under 50% off and 85% right in sign). RPBE met it. Trends between faces are barely tested. No measured case had a halogen, a precursor or a large ligand, or was on Mo or a silicide.", "A random 162 steps were searched again on PET-MAD alone, about three times as hard and from another seed. In rev-vdW-DF2 its top was over 0.1 eV lower (about 14% of a typical barrier) in 24, and that much higher in 11. Only 10 of the lower ones were converged saddles that lead to the products, and those were at most 0.5 eV lower.", "As a test of the program alone, VASP made r²SCAN+rVV10 single points on the same structures for 1099 steps of smaller fragments without spin. Its barriers differed from our DFT code's by a mean 0.004 eV (0.6% of their mean size), and by at most 0.03."], "outcome": "The top is a saddle that was converged on DFT's forces, with a negative curvature along its mode. DFT relaxations from its two sides gave the structures before and after it. Those could stop at 0.05 eV/Å, so either may be a shelf and no true minimum.", "top_above_the_reactants_eV": {"rev-vdW-DF2": 0.33, "r²SCAN+rVV10": 0.29, "optB88-vdW": 0.4, "RPBE": 0.14, "range": "0.26 eV, 90% of their mean size (0.11 eV without RPBE)"}, "reaction_energy_eV": {"rev-vdW-DF2": -0.68, "r²SCAN+rVV10": -0.8, "optB88-vdW": -0.65, "RPBE": -0.94, "range": "0.29 eV, 38% of their mean size (0.15 eV without RPBE)", "signs": "agree"}, "rates": {"about": "By transition-state theory, at kT/h over the highest in free energy of the top and the two sides, with no tunnelling, diffusion or count of equivalent paths. Where two fragments meet, a constant is per site, and is to be multiplied by both coverages. The adsorbate's atoms vibrate harmonically on a rigid slab, with imaginary modes and those under 50 cm⁻¹ raised to that, which understates the entropy of what is loosely bound.", "°C": [200, 300, 400], "forward": {"rev-vdW-DF2_zero_point_change_to_the_top_eV": -0.16, "rev-vdW-DF2_prefactor_over_the_top_at_300_°C_per_s": "1.5e+13", "log10_rate_constant_per_s": {"rev-vdW-DF2": [11.2, 11.6, 11.9], "r²SCAN+rVV10": [11.6, 12.0, 12.2], "optB88-vdW": [10.5, 11.0, 11.4], "RPBE": [13.0, 13.1, 13.1], "range": [2.5, 2.1, 1.7], "range_without_RPBE": [1.1, 1.0, 0.8]}}, "backward": {"rev-vdW-DF2_zero_point_change_to_the_top_eV": -0.03, "rev-vdW-DF2_prefactor_over_the_top_at_300_°C_per_s": "7.9e+12", "log10_rate_constant_per_s": {"rev-vdW-DF2": [2.5, 4.3, 5.6], "r²SCAN+rVV10": [1.5, 3.6, 5.0], "optB88-vdW": [2.0, 3.9, 5.3], "RPBE": [1.4, 3.4, 4.9], "range": [1.1, 0.9, 0.7], "range_without_RPBE": [1.0, 0.7, 0.6]}}}, "in_rev-vdW-DF2": {"apart": {"CH2CH(CH)O*": "C to 3 Mo; C to 2 Mo; O to 3 Mo", "CH2CH(C)O*": "C to 4 Mo; C to 1 Mo; C to 2 Mo; O to 2 Mo", "H*": "H to 2 Mo"}, "along_the_path": {"before": {"eV_against_the_top_on_the_structures_mesh": -0.11, "parting_C1–H2_Å": 1.2, "bonded": "C to 3 Mo; H to 1 Mo; C to 1 Mo; C to 2 Mo; O to 2 Mo"}, "top": {"eV_against_the_top_on_the_structures_mesh": 0.0, "parting_C1–H2_Å": 1.49, "bonded": "C to 4 Mo; H to 1 Mo; C to 1 Mo; C to 2 Mo; O to 2 Mo"}, "after": {"eV_against_the_top_on_the_structures_mesh": -0.8, "parting_C1–H2_Å": 2.77, "bonded": "C to 4 Mo; H to 3 Mo; C to 1 Mo; C to 2 Mo; O to 2 Mo"}}, "at_the_top": {"bonds_to_the_slab_Å": {"C1–Mo(s)": [2.12, 2.17, 2.41, 2.69], "H2–Mo(s)": [1.85], "C3–Mo(s)": [2.44], "C5–Mo(s)": [2.27, 2.55], "O8–Mo(s)": [2.06, 2.13]}, "own_bonds_Å": {"C1–C3": 1.53, "C3–H4": 1.11, "C3–C5": 1.57, "C5–H6": 1.1, "C5–H7": 1.1, "C3–O8": 1.5}, "bader_charge_e": -1.93, "bader_charges_e": {"C1": -0.77, "H2": -0.18, "C3": 0.38, "H4": 0.05, "C5": -0.4, "H6": 0.02, "H7": 0.02, "O8": -1.03}, "work_function_eV": {"clean": 4.45, "with_it": 4.32}, "d_band_centre_of_the_bonded_atoms_when_clean_eV": -0.19, "largest_move_of_a_slab_atom_Å": 0.14, "wavenumbers_cm-1": "862i 144 202 258 348 355 407 449 525 545 599 635 698 862 941 987 1061 1170 1202 1353 1509 2883 2909 2985", "structure_Å": "C1 0.00 0.00 0.25; H2 0.55 1.30 0.73; C3 -0.40 -0.67 1.56; H4 -0.20 -0.04 2.45; C5 0.21 -2.11 1.69; H6 1.31 -2.04 1.63; H7 -0.10 -2.54 2.66; O8 -1.88 -0.92 1.54; Mo(s) -1.30 0.38 -1.44; Mo(s) 0.73 -1.49 -1.50; Mo(s) 1.67 0.91 -0.69; Mo(s) -1.33 -2.33 0.04; Mo(s) 0.68 -4.03 0.08; Mo(s) -3.29 -0.39 0.14"}}, "run_times": ["a search for a fragment's poses with the learned potential PET-MAD (74 atoms): 324 s on 16 vCPUs (AMD EPYC).", "a search for a step's saddles with the learned potential PET-MAD (74 atoms): 455 s on 16 vCPUs (AMD EPYC).", "rev-vdW-DF2 search for a saddle and its ends in our DFT code, with the learned potential PET-MAD choosing the steps (74 atoms): 473 s on 16 vCPUs (AMD EPYC).", "rev-vdW-DF2 relaxation of a slab in our DFT code (66 atoms): 29 s on 16 vCPUs (AMD EPYC).", "rev-vdW-DF2 single point on a slab in our DFT code, with a search for lower electronic states, 3 runs (66 to 74 atoms): 16 to 717 s each on 16 vCPUs (AMD EPYC, Intel Xeon).", "r²SCAN+rVV10 single point on a slab in our DFT code, with a search for lower electronic states, 2 runs (66 to 74 atoms): 117 to 260 s each on 16 vCPUs (AMD EPYC, Intel Xeon).", "optB88-vdW single point on a slab in our DFT code, with a search for lower electronic states, 2 runs (66 to 74 atoms): 36 to 68 s each on 16 vCPUs (AMD EPYC).", "RPBE single point on a slab in our DFT code, with a search for lower electronic states, 2 runs (66 to 74 atoms): 34 to 63 s each on 16 vCPUs (AMD EPYC, Intel Xeon).", "searches for saddles and their ends with a learned potential, and not DFT (74 atoms): 26 s on one shared H100.", "rev-vdW-DF2 force constants of an adsorbate by finite differences in our DFT code, 2 runs (74 atoms): 707 to 1,309 s each on 16 vCPUs (Intel Xeon)."]}